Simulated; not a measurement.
{"material": "amorphous Si₀.₈Mg₀.₂O₁.₈ on GaN", "family": "amorphous insulators on GaN and silicon carbide", "design": {"channel": "GaN", "host": "Si", "guest": "Mg", "share": 0.2, "nitrogen": 0}, "what": "one periodic stack of amorphous Si₀.₈Mg₀.₂O₁.₈ and GaN(0001), with two interfaces", "formula": "Ga120Mg9H18N120O90Si36", "method": "Quenched from the melt with the learned potential PET-MAD, and partly relaxed in r²SCAN with the channel's inner planes held. The barriers use this stack's line-up, HSE06 edges for the channel, and dielectric-dependent PBE0 edges for the vibrating glass. The channel is two mirrored halves, whose backs are capped with hydrogen and face each other across a gap.", "check_against_measurements": {"summary": "Barriers for holes were compared with 18 photoemission values from three groups, mostly of simple oxides on GaN. A change of insulator within one group's values was 0.63 eV off, against 1.03 eV for predicting no change, but among the metal oxides alone it was hardly better than predicting no change. Barriers for electrons failed the same check (1.6 eV off, no better than no change), and oxynitrides, the interface's own dipole and the other properties are unchecked.", "properties": {"barrier for holes": {"bar": "missed, with an error in a change of 0.63 eV, where 0.5 was allowed and predicting no change gives 1.03", "least_change_taken_as_resolved": "0.65 eV"}}, "failed": {"barrier for electrons": "an error in a change of 1.63 eV, against a bar of 0.50 and 1.60 for predicting no change"}}, "known_limit": "Against 12 measured cases on GaN and SiC, ten of this method's conduction edges were within about 0.8 eV, as often high as low. MgO's was about 3 eV too low, and that of an oxide of Al and Ti 1.5 eV too high. So a change in the barrier for electrons between insulators was no better than predicting none.", "caveats": ["By our own rule, a cell is partly crystallised if its cations' strongest Bragg peak is over half a perfect crystal's. Glassy ones have 0.15 to 0.4 of it, and some lie between.", "The hybrid's gaps of these glasses can miss those of real films by about 2 eV either way. Silica's is 9.9 eV against a measured 8.9 (Afanas'ev and Stesmans, 2000), and MgO's barriers on GaN are 2.3 eV for holes and 0.1 for electrons, against a measured 1.2 and 2.8 (Supardan and colleagues, 2019)."], "against_photoemission": "This very pair wasn't compared. In the check's SiO₂ on GaN, the barrier for holes is within 0.1 eV of the median of 2 series of measurements (whose values span 1.2 eV). This design may miss by another amount.", "quench_ps": 13.8, "partly_crystallised": false, "strongest_bragg_peak_of_the_cations": 0.165, "barriers_ev": {"electrons": 3.076, "holes": 2.477}, "r2scan_gap_at_one_k_point_ev": 2.38, "largest_force_left_ev_angstrom": 0.131, "structure_from_learned_potential": {"lattice_angstrom": [[9.567, 5.524, 0.0], [-9.567, 5.524, 0.0], [0.0, 0.0, 47.348]], "sites_fractional": [["Ga", 0.9876, 0.4984, 0.5947], ["Ga", 0.1626, 0.8367, 0.5917], ["Ga", 0.9942, 0.0086, 0.5905], ["Ga", 0.1813, 0.3494, 0.5921], ["Ga", 0.3337, 0.6779, 0.593], ["Ga", 0.3301, 0.1768, 0.5914], ["Ga", 0.4956, 0.5078, 0.596], ["Ga", 0.6649, 0.8416, 0.5935], ["Ga", 0.4972, 0.0098, 0.592], ["Ga", 0.6599, 0.3398, 0.592], ["Ga", 0.8298, 0.6747, 0.5919], ["Ga", 0.8327, 0.1761, 0.5919], ["N", 0.1584, 0.6672, 0.5807], ["N", 0.3269, 0.0067, 0.5784], ["N", 0.1624, 0.1729, 0.579], ["N", 0.3383, 0.5173, 0.578], ["N", 0.5001, 0.8443, 0.5794], ["N", 0.4926, 0.3424, 0.5782], ["N", 0.6643, 0.6752, 0.5792], ["N", 0.8306, 0.0074, 0.5781], ["N", 0.6656, 0.1749, 0.5789], ["N", 0.8276, 0.5065, 0.5789], ["N", 0.9986, 0.8421, 0.5796], ["N", 0.0061, 0.3412, 0.5805], ["Ga", 0.1655, 0.6656, 0.5385], ["Ga", 0.3326, 0.001, 0.5375], ["Ga", 0.1665, 0.1677, 0.5374], ["Ga", 0.3353, 0.5026, 0.5377], ["Ga", 0.5004, 0.8344, 0.5381], ["Ga", 0.4992, 0.3355, 0.5376], ["Ga", 0.6654, 0.6673, 0.5383], ["Ga", 0.8321, 0.0002, 0.5373], ["Ga", 0.6664, 0.1676, 0.5378], ["Ga", 0.8325, 0.5006, 0.5378], ["Ga", 0.9996, 0.834, 0.5376], ["Ga", 0.0015, 0.3347, 0.5384], ["N", 0.0, 0.5, 0.5242], ["N", 0.1667, 0.8333, 0.5242], ["N", 0.0, 0.0, 0.5242], ["N", 0.1667, 0.3333, 0.5242], ["N", 0.3333, 0.6667, 0.5242], ["N", 0.3333, 0.1667, 0.5242], ["N", 0.5, 0.5, 0.5242], ["N", 0.6667, 0.8333, 0.5242], ["N", 0.5, 0.0, 0.5242], ["N", 0.6667, 0.3333, 0.5242], ["N", 0.8333, 0.6667, 0.5242], ["N", 0.8333, 0.1667, 0.5242], ["Ga", 0.0, 0.5, 0.4829], ["Ga", 0.1667, 0.8333, 0.4829], ["Ga", 0.0, 0.0, 0.4829], ["Ga", 0.1667, 0.3333, 0.4829], ["Ga", 0.3333, 0.6667, 0.4829], ["Ga", 0.3333, 0.1667, 0.4829], ["Ga", 0.5, 0.5, 0.4829], ["Ga", 0.6667, 0.8333, 0.4829], ["Ga", 0.5, 0.0, 0.4829], ["Ga", 0.6667, 0.3333, 0.4829], ["Ga", 0.8333, 0.6667, 0.4829], ["Ga", 0.8333, 0.1667, 0.4829], ["N", 0.1667, 0.6667, 0.4694], ["N", 0.3333, 1.0, 0.4694], ["N", 0.1667, 0.1667, 0.4694], ["N", 0.3333, 0.5, 0.4694], ["N", 0.5, 0.8333, 0.4694], ["N", 0.5, 0.3333, 0.4694], ["N", 0.6667, 0.6667, 0.4694], ["N", 0.8333, 1.0, 0.4694], ["N", 0.6667, 0.1667, 0.4694], ["N", 0.8333, 0.5, 0.4694], ["N", 0.0, 0.8333, 0.4694], ["N", 1.0, 0.3333, 0.4694], ["Ga", 0.1667, 0.6667, 0.428], ["Ga", 0.3333, 1.0, 0.428], ["Ga", 0.1667, 0.1667, 0.428], ["Ga", 0.3333, 0.5, 0.428], ["Ga", 0.5, 0.8333, 0.428], ["Ga", 0.5, 0.3333, 0.428], ["Ga", 0.6667, 0.6667, 0.428], ["Ga", 0.8333, 1.0, 0.428], ["Ga", 0.6667, 0.1667, 0.428], ["Ga", 0.8333, 0.5, 0.428], ["Ga", 0.0, 0.8333, 0.428], ["Ga", 1.0, 0.3333, 0.428], ["N", 0.0, 0.5, 0.4145], ["N", 0.1667, 0.8333, 0.4145], ["N", 0.0, 0.0, 0.4145], ["N", 0.1667, 0.3333, 0.4145], ["N", 0.3333, 0.6667, 0.4145], ["N", 0.3333, 0.1667, 0.4145], ["N", 0.5, 0.5, 0.4145], ["N", 0.6667, 0.8333, 0.4145], ["N", 0.5, 0.0, 0.4145], ["N", 0.6667, 0.3333, 0.4145], ["N", 0.8333, 0.6667, 0.4145], ["N", 0.8333, 0.1667, 0.4145], ["Ga", 0.0, 0.5, 0.3732], ["Ga", 0.1667, 0.8333, 0.3732], ["Ga", 0.0, 0.0, 0.3732], ["Ga", 0.1667, 0.3333, 0.3732], ["Ga", 0.3333, 0.6667, 0.3732], ["Ga", 0.3333, 0.1667, 0.3732], ["Ga", 0.5, 0.5, 0.3732], ["Ga", 0.6667, 0.8333, 0.3732], ["Ga", 0.5, 0.0, 0.3732], ["Ga", 0.6667, 0.3333, 0.3732], ["Ga", 0.8333, 0.6667, 0.3732], ["Ga", 0.8333, 0.1667, 0.3732], ["N", 0.1667, 0.6667, 0.3597], ["N", 0.3333, 1.0, 0.3597], ["N", 0.1667, 0.1667, 0.3597], ["N", 0.3333, 0.5, 0.3597], ["N", 0.5, 0.8333, 0.3597], ["N", 0.5, 0.3333, 0.3597], ["N", 0.6667, 0.6667, 0.3597], ["N", 0.8333, 1.0, 0.3597], ["N", 0.6667, 0.1667, 0.3597], ["N", 0.8333, 0.5, 0.3597], ["N", 0.0, 0.8333, 0.3597], ["N", 1.0, 0.3333, 0.3597], ["H", 0.3333, 1.0, 0.3381], ["H", 0.1667, 0.1667, 0.3381], ["H", 0.3333, 0.5, 0.3381], ["H", 0.5, 0.8333, 0.3381], ["H", 0.6667, 0.6667, 0.3381], ["H", 0.6667, 0.1667, 0.3381], ["H", 0.8333, 0.5, 0.3381], ["H", 0.0, 0.8333, 0.3381], ["H", 1.0, 0.3333, 0.3381], ["Ga", 0.006, 0.4973, 0.0009], ["Ga", 0.1696, 0.8297, 0.0003], ["Ga", 0.006, 0.001, 0.0014], ["Ga", 0.172, 0.3291, 0.0002], ["Ga", 0.3406, 0.6665, 0.0029], ["Ga", 0.34, 0.1655, 0.997], ["Ga", 0.5066, 0.4989, 0.0029], ["Ga", 0.6738, 0.8365, 0.9999], ["Ga", 0.5036, 0.0019, 0.9966], ["Ga", 0.6725, 0.3346, 0.0007], ["Ga", 0.8375, 0.6671, 0.0008], ["Ga", 0.8395, 0.164, 0.0002], ["N", 0.1709, 0.6646, 0.0147], ["N", 0.3367, 0.9976, 0.0123], ["N", 0.1758, 0.1648, 0.0136], ["N", 0.3392, 0.4987, 0.0144], ["N", 0.5061, 0.8381, 0.0127], ["N", 0.5041, 0.3299, 0.014], ["N", 0.671, 0.6696, 0.0144], ["N", 0.8384, 0.0011, 0.0151], ["N", 0.672, 0.1664, 0.0121], ["N", 0.8406, 0.4998, 0.0139], ["N", 0.0046, 0.8319, 0.0134], ["N", 0.0036, 0.3302, 0.0136], ["Ga", 0.1668, 0.6666, 0.0554], ["Ga", 0.3342, 0.0002, 0.0538], ["Ga", 0.1687, 0.1665, 0.0545], ["Ga", 0.3338, 0.4995, 0.0554], ["Ga", 0.5016, 0.8354, 0.0543], ["Ga", 0.4997, 0.3317, 0.0549], ["Ga", 0.6675, 0.6679, 0.0552], ["Ga", 0.8338, 0.0002, 0.0553], ["Ga", 0.6671, 0.1661, 0.0541], ["Ga", 0.8343, 0.4999, 0.055], ["Ga", 0.0007, 0.8331, 0.0548], ["Ga", 0.0002, 0.3327, 0.0548], ["N", 0.0, 0.5, 0.0684], ["N", 0.1667, 0.8333, 0.0684], ["N", 0.0, 0.0, 0.0684], ["N", 0.1667, 0.3333, 0.0684], ["N", 0.3333, 0.6667, 0.0684], ["N", 0.3333, 0.1667, 0.0684], ["N", 0.5, 0.5, 0.0684], ["N", 0.6667, 0.8333, 0.0684], ["N", 0.5, 0.0, 0.0684], ["N", 0.6667, 0.3333, 0.0684], ["N", 0.8333, 0.6667, 0.0684], ["N", 0.8333, 0.1667, 0.0684], ["Ga", 0.0, 0.5, 0.1097], ["Ga", 0.1667, 0.8333, 0.1097], ["Ga", 0.0, 0.0, 0.1097], ["Ga", 0.1667, 0.3333, 0.1097], ["Ga", 0.3333, 0.6667, 0.1097], ["Ga", 0.3333, 0.1667, 0.1097], ["Ga", 0.5, 0.5, 0.1097], ["Ga", 0.6667, 0.8333, 0.1097], ["Ga", 0.5, 0.0, 0.1097], ["Ga", 0.6667, 0.3333, 0.1097], ["Ga", 0.8333, 0.6667, 0.1097], ["Ga", 0.8333, 0.1667, 0.1097], ["N", 0.1667, 0.6667, 0.1232], ["N", 0.3333, 1.0, 0.1232], ["N", 0.1667, 0.1667, 0.1232], ["N", 0.3333, 0.5, 0.1232], ["N", 0.5, 0.8333, 0.1232], ["N", 0.5, 0.3333, 0.1232], ["N", 0.6667, 0.6667, 0.1232], ["N", 0.8333, 1.0, 0.1232], ["N", 0.6667, 0.1667, 0.1232], ["N", 0.8333, 0.5, 0.1232], ["N", 0.0, 0.8333, 0.1232], ["N", 1.0, 0.3333, 0.1232], ["Ga", 0.1667, 0.6667, 0.1646], ["Ga", 0.3333, 1.0, 0.1646], ["Ga", 0.1667, 0.1667, 0.1646], ["Ga", 0.3333, 0.5, 0.1646], ["Ga", 0.5, 0.8333, 0.1646], ["Ga", 0.5, 0.3333, 0.1646], ["Ga", 0.6667, 0.6667, 0.1646], ["Ga", 0.8333, 1.0, 0.1646], ["Ga", 0.6667, 0.1667, 0.1646], ["Ga", 0.8333, 0.5, 0.1646], ["Ga", 0.0, 0.8333, 0.1646], ["Ga", 1.0, 0.3333, 0.1646], ["N", 0.0, 0.5, 0.1781], ["N", 0.1667, 0.8333, 0.1781], ["N", 0.0, 0.0, 0.1781], ["N", 0.1667, 0.3333, 0.1781], ["N", 0.3333, 0.6667, 0.1781], ["N", 0.3333, 0.1667, 0.1781], ["N", 0.5, 0.5, 0.1781], ["N", 0.6667, 0.8333, 0.1781], ["N", 0.5, 0.0, 0.1781], ["N", 0.6667, 0.3333, 0.1781], ["N", 0.8333, 0.6667, 0.1781], ["N", 0.8333, 0.1667, 0.1781], ["Ga", 0.0, 0.5, 0.2194], ["Ga", 0.1667, 0.8333, 0.2194], ["Ga", 0.0, 0.0, 0.2194], ["Ga", 0.1667, 0.3333, 0.2194], ["Ga", 0.3333, 0.6667, 0.2194], ["Ga", 0.3333, 0.1667, 0.2194], ["Ga", 0.5, 0.5, 0.2194], ["Ga", 0.6667, 0.8333, 0.2194], ["Ga", 0.5, 0.0, 0.2194], ["Ga", 0.6667, 0.3333, 0.2194], ["Ga", 0.8333, 0.6667, 0.2194], ["Ga", 0.8333, 0.1667, 0.2194], ["N", 0.1667, 0.6667, 0.2329], ["N", 0.3333, 1.0, 0.2329], ["N", 0.1667, 0.1667, 0.2329], ["N", 0.3333, 0.5, 0.2329], ["N", 0.5, 0.8333, 0.2329], ["N", 0.5, 0.3333, 0.2329], ["N", 0.6667, 0.6667, 0.2329], ["N", 0.8333, 1.0, 0.2329], ["N", 0.6667, 0.1667, 0.2329], ["N", 0.8333, 0.5, 0.2329], ["N", 0.0, 0.8333, 0.2329], ["N", 1.0, 0.3333, 0.2329], ["H", 0.3333, 1.0, 0.2545], ["H", 0.1667, 0.1667, 0.2545], ["H", 0.3333, 0.5, 0.2545], ["H", 0.5, 0.8333, 0.2545], ["H", 0.6667, 0.6667, 0.2545], ["H", 0.6667, 0.1667, 0.2545], ["H", 0.8333, 0.5, 0.2545], ["H", 0.0, 0.8333, 0.2545], ["H", 1.0, 0.3333, 0.2545], ["O", 0.8546, 0.3654, 0.8555], ["O", 0.7118, 0.4995, 0.6662], ["O", 0.9196, 0.3133, 0.7441], ["O", 0.1656, 0.0309, 0.7346], ["Si", 0.9298, 0.419, 0.8863], ["O", 0.6727, 0.6474, 0.7312], ["Si", 0.8162, 0.0297, 0.6449], ["O", 0.5194, 0.0407, 0.9581], ["O", 0.895, 0.3032, 0.9105], ["O", 0.852, 0.7078, 0.6314], ["Mg", 0.4438, 0.1004, 0.8778], ["O", 0.0119, 0.9493, 0.7811], ["O", 0.8807, 0.761, 0.9054], ["O", 0.3124, 0.3696, 0.6221], ["Si", 0.2305, 0.5846, 0.8955], ["Si", 0.7433, 0.7772, 0.7102], ["Si", 0.7211, 0.427, 0.7579], ["O", 0.1839, 0.8624, 0.773], ["Si", 0.1841, 0.6543, 0.9528], ["O", 0.3633, 0.5251, 0.6708], ["O", 0.8031, 0.6365, 0.9633], ["O", 0.6582, 0.5121, 0.918], ["Mg", 0.0456, 0.3341, 0.9385], ["O", 0.9145, 0.3542, 0.8011], ["O", 0.1075, 0.7597, 0.8754], ["Si", 0.9165, 0.4154, 0.7194], ["O", 0.6111, 0.6748, 0.7859], ["Si", 0.793, 0.5946, 0.8976], ["O", 0.1638, 0.7856, 0.9618], ["O", 0.6484, 0.8479, 0.714], ["O", 0.5166, 0.7627, 0.8308], ["O", 0.5216, 0.4928, 0.9632], ["Si", 0.6301, 0.448, 0.8433], ["O", 0.1788, 0.251, 0.6669], ["O", 0.063, 0.5619, 0.7238], ["O", 0.9843, 0.0028, 0.9637], ["O", 0.8161, 0.9711, 0.814], ["O", 0.3614, 0.6914, 0.8765], ["O", 0.1961, 0.6763, 0.9188], ["O", 0.3652, 0.1609, 0.9589], ["O", 0.248, 0.0968, 0.6329], ["Si", 0.8486, 0.9995, 0.9505], ["Si", 0.9666, 0.0486, 0.8013], ["O", 0.4723, 0.121, 0.7235], ["O", 0.6884, 0.0882, 0.7301], ["Si", 0.0599, 0.9304, 0.7108], ["O", 0.4653, 0.9785, 0.7661], ["O", 0.4407, 0.3342, 0.668], ["O", 0.1691, 0.8416, 0.6326], ["O", 0.8509, 0.5575, 0.7729], ["Mg", 0.9767, 0.7322, 0.7905], ["O", 0.8936, 0.5293, 0.9019], ["Si", 0.4114, 0.8019, 0.8503], ["O", 0.9811, 0.0444, 0.6338], ["O", 0.7351, 0.5598, 0.8661], ["O", 0.1864, 0.3352, 0.9627], ["O", 0.2754, 0.0637, 0.853], ["Si", 0.1534, 0.699, 0.7038], ["Si", 0.2856, 0.6068, 0.6584], ["O", 0.4501, 0.0132, 0.629], ["O", 0.2775, 0.8101, 0.7267], ["O", 0.578, 0.438, 0.7616], ["O", 0.5477, 0.5266, 0.8319], ["Si", 0.3135, 0.8408, 0.7592], ["Si", 0.1112, 0.9961, 0.8478], ["Mg", 0.0057, 0.7649, 0.6593], ["Si", 0.3034, 0.5594, 0.7737], ["Mg", 0.6928, 0.9408, 0.8444], ["O", 0.8529, 0.1543, 0.959], ["O", 0.8695, 0.998, 0.9168], ["Mg", 0.3631, 0.1993, 0.8223], ["O", 0.7322, 0.438, 0.8195], ["O", 0.705, 0.8828, 0.6314], ["O", 0.027, 0.615, 0.6732], ["O", 0.0884, 0.1001, 0.8264], ["O", 0.2742, 0.7001, 0.6831], ["Mg", 0.1358, 0.8258, 0.913], ["O", 0.7007, 0.8752, 0.962], ["O", 0.0465, 0.504, 0.9615], ["O", 0.8057, 0.0419, 0.6791], ["O", 0.9025, 0.8822, 0.7204], ["O", 0.2732, 0.7781, 0.8331], ["Mg", 0.3529, 0.4876, 0.9467], ["Si", 0.878, 0.4384, 0.8243], ["Si", 0.1749, 0.0104, 0.7689], ["O", 0.3302, 0.0132, 0.6762], ["O", 0.7442, 0.8532, 0.872], ["O", 0.315, 0.9905, 0.9143], ["Si", 0.6768, 0.9959, 0.7022], ["O", 0.3248, 0.6533, 0.9635], ["Si", 0.575, 0.1162, 0.7477], ["O", 0.1309, 0.4746, 0.6497], ["O", 0.1465, 0.441, 0.7704], ["O", 0.2443, 0.4718, 0.914], ["O", 0.8288, 0.1647, 0.6303], ["Si", 0.9881, 0.3197, 0.7745], ["O", 0.682, 0.3623, 0.9612], ["O", 0.0926, 0.4997, 0.8762], ["O", 0.7768, 0.4259, 0.7255], ["O", 0.518, 0.9624, 0.8582], ["O", 0.2947, 0.1362, 0.7853], ["O", 0.3135, 0.7102, 0.7742], ["O", 0.9042, 0.4467, 0.63], ["Si", 0.3084, 0.985, 0.6426], ["O", 0.3521, 0.5354, 0.8047], ["Si", 0.5875, 0.3437, 0.6589], ["O", 0.0713, 0.9831, 0.6775], ["Si", 0.5656, 0.5767, 0.7571], ["O", 0.7519, 0.7397, 0.6774], ["Si", 0.4304, 0.0931, 0.9372], ["O", 0.992, 0.1788, 0.7814], ["O", 0.5828, 0.3052, 0.6265], ["O", 0.5552, 0.1886, 0.9142], ["Si", 0.5136, 0.6296, 0.8143], ["Si", 0.4842, 0.0848, 0.691], ["O", 0.026, 0.9789, 0.8765], ["O", 0.6003, 0.2296, 0.6773], ["O", 0.3599, 0.6953, 0.6308], ["O", 0.0644, 0.849, 0.8289], ["Mg", 0.7197, 0.2212, 0.9358], ["Si", 0.7095, 0.6306, 0.651], ["O", 0.9121, 0.3597, 0.6869], ["Si", 0.9836, 0.4638, 0.6596], ["O", 0.4078, 0.5473, 0.7508], ["Si", 0.1172, 0.7434, 0.8431], ["O", 0.0734, 0.7964, 0.7029], ["O", 0.6534, 0.2569, 0.7666], ["Si", 0.8719, 0.8966, 0.8919], ["O", 0.0059, 0.6037, 0.8246], ["O", 0.541, 0.9772, 0.6859], ["Si", 0.3332, 0.3807, 0.6567], ["O", 0.5721, 0.5749, 0.6322], ["Si", 0.667, 0.4993, 0.9517], ["Si", 0.124, 0.1015, 0.6533], ["O", 0.5143, 0.2905, 0.8508]]}, "structure_after_r2scan": {"lattice_angstrom": [[9.567, 5.524, 0.0], [-9.567, 5.524, 0.0], [0.0, 0.0, 47.348]], "sites_fractional": [["Ga", 0.9878, 0.4945, 0.5946], ["Ga", 0.1619, 0.8327, 0.5918], ["Ga", 0.9935, 0.0051, 0.5907], ["Ga", 0.1807, 0.3452, 0.5924], ["Ga", 0.3334, 0.6729, 0.5932], ["Ga", 0.3292, 0.1724, 0.5917], ["Ga", 0.4941, 0.502, 0.596], ["Ga", 0.6645, 0.8374, 0.5933], ["Ga", 0.4961, 0.0054, 0.5922], ["Ga", 0.6589, 0.3354, 0.5923], ["Ga", 0.8289, 0.6702, 0.5921], ["Ga", 0.8319, 0.1722, 0.5923], ["N", 0.1589, 0.6641, 0.5808], ["N", 0.3261, 0.0028, 0.5785], ["N", 0.1619, 0.1691, 0.5791], ["N", 0.3376, 0.5127, 0.578], ["N", 0.4994, 0.8402, 0.5795], ["N", 0.4917, 0.3374, 0.5783], ["N", 0.6638, 0.6709, 0.5793], ["N", 0.8303, 0.0042, 0.5781], ["N", 0.6647, 0.1709, 0.5791], ["N", 0.8271, 0.5023, 0.5791], ["N", 0.9978, 0.8385, 0.5798], ["N", 0.0054, 0.3371, 0.5806], ["Ga", 0.1656, 0.6654, 0.5386], ["Ga", 0.3328, 0.0008, 0.5375], ["Ga", 0.1664, 0.1675, 0.5375], ["Ga", 0.3354, 0.5023, 0.5377], ["Ga", 0.5004, 0.8342, 0.5383], ["Ga", 0.4991, 0.3351, 0.5377], ["Ga", 0.6654, 0.667, 0.5384], ["Ga", 0.832, 0.0, 0.5374], ["Ga", 0.6662, 0.1673, 0.5379], ["Ga", 0.8324, 0.5004, 0.538], ["Ga", 0.9995, 0.8338, 0.5378], ["Ga", 0.0015, 0.3344, 0.5385], ["N", 0.0, 0.5, 0.5242], ["N", 0.1667, 0.8333, 0.5242], ["N", 0.0, 0.0, 0.5242], ["N", 0.1667, 0.3333, 0.5242], ["N", 0.3333, 0.6667, 0.5242], ["N", 0.3333, 0.1667, 0.5242], ["N", 0.5, 0.5, 0.5242], ["N", 0.6667, 0.8333, 0.5242], ["N", 0.5, 0.0, 0.5242], ["N", 0.6667, 0.3333, 0.5242], ["N", 0.8333, 0.6667, 0.5242], ["N", 0.8333, 0.1667, 0.5242], ["Ga", 0.0, 0.5, 0.4829], ["Ga", 0.1667, 0.8333, 0.4829], ["Ga", 0.0, 0.0, 0.4829], ["Ga", 0.1667, 0.3333, 0.4829], ["Ga", 0.3333, 0.6667, 0.4829], ["Ga", 0.3333, 0.1667, 0.4829], ["Ga", 0.5, 0.5, 0.4829], ["Ga", 0.6667, 0.8333, 0.4829], ["Ga", 0.5, 0.0, 0.4829], ["Ga", 0.6667, 0.3333, 0.4829], ["Ga", 0.8333, 0.6667, 0.4829], ["Ga", 0.8333, 0.1667, 0.4829], ["N", 0.1667, 0.6667, 0.4694], ["N", 0.3333, 1.0, 0.4694], ["N", 0.1667, 0.1667, 0.4694], ["N", 0.3333, 0.5, 0.4694], ["N", 0.5, 0.8333, 0.4694], ["N", 0.5, 0.3333, 0.4694], ["N", 0.6667, 0.6667, 0.4694], ["N", 0.8333, 1.0, 0.4694], ["N", 0.6667, 0.1667, 0.4694], ["N", 0.8333, 0.5, 0.4694], ["N", 0.0, 0.8333, 0.4694], ["N", 1.0, 0.3333, 0.4694], ["Ga", 0.1667, 0.6667, 0.428], ["Ga", 0.3333, 1.0, 0.428], ["Ga", 0.1667, 0.1667, 0.428], ["Ga", 0.3333, 0.5, 0.428], ["Ga", 0.5, 0.8333, 0.428], ["Ga", 0.5, 0.3333, 0.428], ["Ga", 0.6667, 0.6667, 0.428], ["Ga", 0.8333, 1.0, 0.428], ["Ga", 0.6667, 0.1667, 0.428], ["Ga", 0.8333, 0.5, 0.428], ["Ga", 0.0, 0.8333, 0.428], ["Ga", 1.0, 0.3333, 0.428], ["N", 0.0, 0.5, 0.4145], ["N", 0.1667, 0.8333, 0.4145], ["N", 0.0, 0.0, 0.4145], ["N", 0.1667, 0.3333, 0.4145], ["N", 0.3333, 0.6667, 0.4145], ["N", 0.3333, 0.1667, 0.4145], ["N", 0.5, 0.5, 0.4145], ["N", 0.6667, 0.8333, 0.4145], ["N", 0.5, 0.0, 0.4145], ["N", 0.6667, 0.3333, 0.4145], ["N", 0.8333, 0.6667, 0.4145], ["N", 0.8333, 0.1667, 0.4145], ["Ga", 0.0, 0.5, 0.3732], ["Ga", 0.1667, 0.8333, 0.3732], ["Ga", 0.0, 0.0, 0.3732], ["Ga", 0.1667, 0.3333, 0.3732], ["Ga", 0.3333, 0.6667, 0.3732], ["Ga", 0.3333, 0.1667, 0.3732], ["Ga", 0.5, 0.5, 0.3732], ["Ga", 0.6667, 0.8333, 0.3732], ["Ga", 0.5, 0.0, 0.3732], ["Ga", 0.6667, 0.3333, 0.3732], ["Ga", 0.8333, 0.6667, 0.3732], ["Ga", 0.8333, 0.1667, 0.3732], ["N", 0.1667, 0.6667, 0.3597], ["N", 0.3333, 1.0, 0.3597], ["N", 0.1667, 0.1667, 0.3597], ["N", 0.3333, 0.5, 0.3597], ["N", 0.5, 0.8333, 0.3597], ["N", 0.5, 0.3333, 0.3597], ["N", 0.6667, 0.6667, 0.3597], ["N", 0.8333, 1.0, 0.3597], ["N", 0.6667, 0.1667, 0.3597], ["N", 0.8333, 0.5, 0.3597], ["N", 0.0, 0.8333, 0.3597], ["N", 1.0, 0.3333, 0.3597], ["H", 0.3333, 1.0, 0.3381], ["H", 0.1667, 0.1667, 0.3381], ["H", 0.3333, 0.5, 0.3381], ["H", 0.5, 0.8333, 0.3381], ["H", 0.6667, 0.6667, 0.3381], ["H", 0.6667, 0.1667, 0.3381], ["H", 0.8333, 0.5, 0.3381], ["H", 0.0, 0.8333, 0.3381], ["H", 1.0, 0.3333, 0.3381], ["Ga", 0.0035, 0.4936, 0.0008], ["Ga", 0.1673, 0.8258, 0.9997], ["Ga", 0.0041, 0.9975, 0.001], ["Ga", 0.1696, 0.3256, 0.0001], ["Ga", 0.3382, 0.6632, 0.0025], ["Ga", 0.3377, 0.1613, 0.9966], ["Ga", 0.5049, 0.4957, 0.0026], ["Ga", 0.672, 0.833, 0.9997], ["Ga", 0.5014, 0.999, 0.9966], ["Ga", 0.6702, 0.3314, 0.0005], ["Ga", 0.8348, 0.6633, 0.0001], ["Ga", 0.8371, 0.1599, 0.9999], ["N", 0.1688, 0.6612, 0.0145], ["N", 0.334, 0.9937, 0.0121], ["N", 0.174, 0.1615, 0.0133], ["N", 0.3377, 0.4961, 0.0141], ["N", 0.5041, 0.8348, 0.0123], ["N", 0.5016, 0.3265, 0.0137], ["N", 0.6693, 0.6664, 0.0142], ["N", 0.8369, 0.9979, 0.0149], ["N", 0.6704, 0.1636, 0.012], ["N", 0.8386, 0.4971, 0.0137], ["N", 0.0024, 0.8282, 0.0129], ["N", 0.0011, 0.3266, 0.0134], ["Ga", 0.1666, 0.6664, 0.0552], ["Ga", 0.334, 0.0, 0.0537], ["Ga", 0.1686, 0.1662, 0.0543], ["Ga", 0.3336, 0.4992, 0.0552], ["Ga", 0.5015, 0.8353, 0.0541], ["Ga", 0.4995, 0.3314, 0.0547], ["Ga", 0.6674, 0.6677, 0.055], ["Ga", 0.8338, 0.0001, 0.0552], ["Ga", 0.6671, 0.166, 0.054], ["Ga", 0.8342, 0.4998, 0.0548], ["Ga", 0.0006, 0.8329, 0.0545], ["Ga", 0.0, 0.3324, 0.0547], ["N", 0.0, 0.5, 0.0684], ["N", 0.1667, 0.8333, 0.0684], ["N", 0.0, 0.0, 0.0684], ["N", 0.1667, 0.3333, 0.0684], ["N", 0.3333, 0.6667, 0.0684], ["N", 0.3333, 0.1667, 0.0684], ["N", 0.5, 0.5, 0.0684], ["N", 0.6667, 0.8333, 0.0684], ["N", 0.5, 0.0, 0.0684], ["N", 0.6667, 0.3333, 0.0684], ["N", 0.8333, 0.6667, 0.0684], ["N", 0.8333, 0.1667, 0.0684], ["Ga", 0.0, 0.5, 0.1097], ["Ga", 0.1667, 0.8333, 0.1097], ["Ga", 0.0, 0.0, 0.1097], ["Ga", 0.1667, 0.3333, 0.1097], ["Ga", 0.3333, 0.6667, 0.1097], ["Ga", 0.3333, 0.1667, 0.1097], ["Ga", 0.5, 0.5, 0.1097], ["Ga", 0.6667, 0.8333, 0.1097], ["Ga", 0.5, 0.0, 0.1097], ["Ga", 0.6667, 0.3333, 0.1097], ["Ga", 0.8333, 0.6667, 0.1097], ["Ga", 0.8333, 0.1667, 0.1097], ["N", 0.1667, 0.6667, 0.1232], ["N", 0.3333, 1.0, 0.1232], ["N", 0.1667, 0.1667, 0.1232], ["N", 0.3333, 0.5, 0.1232], ["N", 0.5, 0.8333, 0.1232], ["N", 0.5, 0.3333, 0.1232], ["N", 0.6667, 0.6667, 0.1232], ["N", 0.8333, 1.0, 0.1232], ["N", 0.6667, 0.1667, 0.1232], ["N", 0.8333, 0.5, 0.1232], ["N", 0.0, 0.8333, 0.1232], ["N", 1.0, 0.3333, 0.1232], ["Ga", 0.1667, 0.6667, 0.1646], ["Ga", 0.3333, 1.0, 0.1646], ["Ga", 0.1667, 0.1667, 0.1646], ["Ga", 0.3333, 0.5, 0.1646], ["Ga", 0.5, 0.8333, 0.1646], ["Ga", 0.5, 0.3333, 0.1646], ["Ga", 0.6667, 0.6667, 0.1646], ["Ga", 0.8333, 1.0, 0.1646], ["Ga", 0.6667, 0.1667, 0.1646], ["Ga", 0.8333, 0.5, 0.1646], ["Ga", 0.0, 0.8333, 0.1646], ["Ga", 1.0, 0.3333, 0.1646], ["N", 0.0, 0.5, 0.1781], ["N", 0.1667, 0.8333, 0.1781], ["N", 0.0, 0.0, 0.1781], ["N", 0.1667, 0.3333, 0.1781], ["N", 0.3333, 0.6667, 0.1781], ["N", 0.3333, 0.1667, 0.1781], ["N", 0.5, 0.5, 0.1781], ["N", 0.6667, 0.8333, 0.1781], ["N", 0.5, 0.0, 0.1781], ["N", 0.6667, 0.3333, 0.1781], ["N", 0.8333, 0.6667, 0.1781], ["N", 0.8333, 0.1667, 0.1781], ["Ga", 0.0, 0.5, 0.2194], ["Ga", 0.1667, 0.8333, 0.2194], ["Ga", 0.0, 0.0, 0.2194], ["Ga", 0.1667, 0.3333, 0.2194], ["Ga", 0.3333, 0.6667, 0.2194], ["Ga", 0.3333, 0.1667, 0.2194], ["Ga", 0.5, 0.5, 0.2194], ["Ga", 0.6667, 0.8333, 0.2194], ["Ga", 0.5, 0.0, 0.2194], ["Ga", 0.6667, 0.3333, 0.2194], ["Ga", 0.8333, 0.6667, 0.2194], ["Ga", 0.8333, 0.1667, 0.2194], ["N", 0.1667, 0.6667, 0.2329], ["N", 0.3333, 1.0, 0.2329], ["N", 0.1667, 0.1667, 0.2329], ["N", 0.3333, 0.5, 0.2329], ["N", 0.5, 0.8333, 0.2329], ["N", 0.5, 0.3333, 0.2329], ["N", 0.6667, 0.6667, 0.2329], ["N", 0.8333, 1.0, 0.2329], ["N", 0.6667, 0.1667, 0.2329], ["N", 0.8333, 0.5, 0.2329], ["N", 0.0, 0.8333, 0.2329], ["N", 1.0, 0.3333, 0.2329], ["H", 0.3333, 1.0, 0.2545], ["H", 0.1667, 0.1667, 0.2545], ["H", 0.3333, 0.5, 0.2545], ["H", 0.5, 0.8333, 0.2545], ["H", 0.6667, 0.6667, 0.2545], ["H", 0.6667, 0.1667, 0.2545], ["H", 0.8333, 0.5, 0.2545], ["H", 0.0, 0.8333, 0.2545], ["H", 1.0, 0.3333, 0.2545], ["O", 0.8475, 0.3513, 0.8552], ["O", 0.7088, 0.4901, 0.6665], ["O", 0.9156, 0.3009, 0.7436], ["O", 0.1619, 0.0199, 0.7345], ["Si", 0.9229, 0.406, 0.8859], ["O", 0.6678, 0.6352, 0.7311], ["Si", 0.8135, 0.0227, 0.6451], ["O", 0.5144, 0.0336, 0.958], ["O", 0.8883, 0.2915, 0.9102], ["O", 0.8493, 0.6985, 0.6317], ["Mg", 0.4376, 0.0864, 0.8776], ["O", 0.0077, 0.9365, 0.7807], ["O", 0.8748, 0.749, 0.9047], ["O", 0.3098, 0.3617, 0.6226], ["Si", 0.2233, 0.5721, 0.895], ["Si", 0.7389, 0.7661, 0.7104], ["Si", 0.7167, 0.4145, 0.7574], ["O", 0.1801, 0.8503, 0.7727], ["Si", 0.1789, 0.6455, 0.9523], ["O", 0.3608, 0.516, 0.6712], ["O", 0.7989, 0.6301, 0.9627], ["O", 0.6529, 0.5022, 0.9175], ["Mg", 0.0395, 0.324, 0.9382], ["O", 0.9086, 0.34, 0.8006], ["O", 0.1012, 0.7458, 0.8749], ["Si", 0.9128, 0.4038, 0.7192], ["O", 0.6053, 0.6603, 0.7857], ["Si", 0.7872, 0.5828, 0.8969], ["O", 0.1598, 0.7774, 0.9613], ["O", 0.6442, 0.837, 0.714], ["O", 0.5096, 0.7472, 0.8305], ["O", 0.5176, 0.4863, 0.9629], ["Si", 0.6243, 0.4339, 0.8428], ["O", 0.1764, 0.242, 0.6676], ["O", 0.059, 0.5505, 0.7236], ["O", 0.9806, 0.9952, 0.9632], ["O", 0.8105, 0.9576, 0.8132], ["O", 0.3542, 0.6778, 0.876], ["O", 0.1895, 0.6648, 0.9182], ["O", 0.3594, 0.1523, 0.9585], ["O", 0.2439, 0.0884, 0.6333], ["Si", 0.8444, 0.9902, 0.9498], ["Si", 0.9616, 0.0353, 0.8007], ["O", 0.4687, 0.1099, 0.7235], ["O", 0.6842, 0.0768, 0.7301], ["Si", 0.0557, 0.9192, 0.7109], ["O", 0.4615, 0.9665, 0.7661], ["O", 0.4378, 0.3248, 0.6683], ["O", 0.1661, 0.8343, 0.6327], ["O", 0.8465, 0.5454, 0.7722], ["Mg", 0.9726, 0.7194, 0.7899], ["O", 0.8874, 0.517, 0.9014], ["Si", 0.4044, 0.7872, 0.8497], ["O", 0.9788, 0.0387, 0.6341], ["O", 0.7295, 0.547, 0.8654], ["O", 0.1812, 0.3284, 0.9626], ["O", 0.2691, 0.0482, 0.8527], ["Si", 0.1497, 0.6882, 0.7039], ["Si", 0.2835, 0.5976, 0.6586], ["O", 0.4471, 0.0058, 0.6291], ["O", 0.2741, 0.7989, 0.7267], ["O", 0.5733, 0.4247, 0.7612], ["O", 0.5412, 0.5116, 0.8315], ["Si", 0.3099, 0.8286, 0.7592], ["Si", 0.1052, 0.9818, 0.8473], ["Mg", 0.003, 0.7551, 0.6596], ["Si", 0.2983, 0.5461, 0.7734], ["Mg", 0.6859, 0.9267, 0.8434], ["O", 0.8474, 0.1441, 0.9585], ["O", 0.8643, 0.9869, 0.9161], ["Mg", 0.3583, 0.1844, 0.8223], ["O", 0.7258, 0.4236, 0.819], ["O", 0.7035, 0.8764, 0.6313], ["O", 0.0251, 0.6055, 0.6732], ["O", 0.0827, 0.0858, 0.8258], ["O", 0.271, 0.6902, 0.6832], ["Mg", 0.1298, 0.8146, 0.9124], ["O", 0.6977, 0.8659, 0.9617], ["O", 0.0419, 0.4959, 0.9613], ["O", 0.8023, 0.0325, 0.6793], ["O", 0.8984, 0.8708, 0.7206], ["O", 0.266, 0.7627, 0.8325], ["Mg", 0.3479, 0.4787, 0.9463], ["Si", 0.8713, 0.4237, 0.8238], ["Si", 0.1712, 0.9984, 0.7687], ["O", 0.327, 0.0038, 0.6763], ["O", 0.7381, 0.8406, 0.8713], ["O", 0.3086, 0.9792, 0.9142], ["Si", 0.6728, 0.985, 0.7022], ["O", 0.3196, 0.6449, 0.9631], ["Si", 0.5708, 0.1042, 0.7477], ["O", 0.1291, 0.4656, 0.6497], ["O", 0.1415, 0.4282, 0.7701], ["O", 0.2378, 0.4606, 0.9137], ["O", 0.8261, 0.1581, 0.6307], ["Si", 0.9834, 0.3067, 0.7741], ["O", 0.6777, 0.3557, 0.961], ["O", 0.0854, 0.4861, 0.8758], ["O", 0.7725, 0.4133, 0.725], ["O", 0.5107, 0.9478, 0.8574], ["O", 0.2905, 0.1239, 0.7851], ["O", 0.3093, 0.6973, 0.774], ["O", 0.9042, 0.4415, 0.6298], ["Si", 0.3055, 0.9772, 0.6428], ["O", 0.346, 0.5206, 0.8043], ["Si", 0.5847, 0.3345, 0.6592], ["O", 0.0672, 0.9731, 0.6777], ["Si", 0.5602, 0.563, 0.7569], ["O", 0.7484, 0.7296, 0.6776], ["Si", 0.4241, 0.0835, 0.9369], ["O", 0.9876, 0.1659, 0.7808], ["O", 0.5805, 0.2981, 0.6267], ["O", 0.5489, 0.1784, 0.9139], ["Si", 0.5071, 0.6144, 0.814], ["Si", 0.4811, 0.0747, 0.691], ["O", 0.0199, 0.9658, 0.8759], ["O", 0.597, 0.2197, 0.6774], ["O", 0.358, 0.6866, 0.631], ["O", 0.0579, 0.8345, 0.8285], ["Mg", 0.7134, 0.2119, 0.9355], ["Si", 0.7065, 0.6211, 0.6512], ["O", 0.9092, 0.3495, 0.6865], ["Si", 0.9817, 0.4549, 0.6594], ["O", 0.4026, 0.5338, 0.7505], ["Si", 0.1105, 0.7288, 0.8427], ["O", 0.0696, 0.7855, 0.703], ["O", 0.6499, 0.2452, 0.7664], ["Si", 0.8658, 0.8846, 0.8912], ["O", 0.999, 0.5889, 0.8242], ["O", 0.5373, 0.9667, 0.6859], ["Si", 0.3303, 0.3715, 0.6572], ["O", 0.5697, 0.5663, 0.6323], ["Si", 0.6626, 0.4922, 0.9512], ["Si", 0.1205, 0.0929, 0.6538], ["O", 0.5097, 0.2767, 0.8506]]}, "definitions": "The barrier for holes is the channel's valence edge less the insulator's, and that for electrons is the insulator's conduction edge less the channel's. By our own rule, the glass's valence edge passes over one filled level for every 20 anions, which in oxides usually puts it 0.2 to 0.7 eV under the highest, and with nitrogen can put it further. Its conduction edge passes over up to as many empty levels that are spread over fewer than ten atoms.", "run_times": ["r²SCAN and HSE06 on the channel's crystal (4 atoms): 11 s on 16 vCPUs (Intel Xeon).", "melt, quench and vibrations of the glass with PET-MAD, 6 runs (112 atoms): 4,597 to 8,632 s each on 4 vCPUs (AMD EPYC).", "r²SCAN relaxation of the glass in the DFT code, 6 runs (112 atoms): 106 to 1,488 s each on 16 vCPUs (AMD EPYC, Intel Xeon).", "levels of the glass in the DFT code, once with HSE06 and twice with dielectric-dependent PBE0, 6 runs (112 atoms): 199 to 477 s each on 16 vCPUs (AMD EPYC, Intel Xeon).", "melt and quench of the insulator on the channel with PET-MAD, 10 runs (303 atoms): 813 to 2,478 s each on 16 vCPUs (AMD EPYC, Intel Xeon).", "r²SCAN relaxation of the stack in the DFT code, 10 runs (393 atoms): 374 to 812 s each on 16 vCPUs (AMD EPYC, Intel Xeon)."]}